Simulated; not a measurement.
{"material": "amorphous SiO₂/largely crystalline HfO₂ with an oxide layer of 50% Ac and 50% Ge", "family": "dipole layers between amorphous silica and largely crystalline hafnia", "design": {"dopant": "Ge", "codopant": "Ac", "share": 50}, "added_cations_1e14_per_cm2": {"Ac": 3.63, "Ge": 3.63}, "method": "Learned potentials made this structure. NEP89 quenched the two films, and PET-MAD relaxed them, and then, with every mass set to 25 u, melted the middle of the stack at 5000 K, held it at 3200 K for 4.5 ps, cooled it to 1400 K in 9 ps and then to 100 K, and relaxed it. r²SCAN at 500 eV (PAW, Γ point, dipole correction) then relaxed it for up to 12 steps, towards 0.12 eV/Å. Atoms tagged 0 stayed where the potentials put them, and those tagged 2 moved as one body. The undoped stacks' and crystalline oxides' values were calculated beforehand in the DFT code, with the same PAW files. A threshold shift is the vacuum step of a blank, which is the same stack with a layer of HfO₂, less this stack's.", "check_against_measurements": "This method missed its check: for six elements, differences between mean shifts were 0.32 V off, where 0.25 was allowed and predicting no change gives 0.44. That supports a large change's direction, and not its size. The other quantities are unchecked. No measured shift was compared for Ac. No measured shift was compared for Ge.", "limits": "There is no silicon channel, gate metal or fixed charge, and the layer was put at the interface by hand. The potentials have no explicit long-range electrostatics. PET-MAD's energies favour large dipoles more than r²SCAN's do, so it probably exaggerates differences between layers. The slab's free faces can set its gap. The melt's height is fixed by an assumed volume for each oxide, which the added thickness mostly repeats.", "note": "This is one small glass. Its step scatters from glass to glass by 0.6 to 1.2 V, depending on the layer, so only the mean of many is a prediction. A state's shares are as the DFT code divides it among the atoms, and another division would give other shares.", "zero_of_the_shifts": "The blank only adds HfO₂ to HfO₂, which should shift nothing, yet its vacuum step lies 0.26 ± 0.05 V from that of the stack with no layer, for an unknown cause. So the zero of these shifts is unsure by about that much, and those from the blank were mostly more negative than the measured ones.", "threshold_shift_of_all_cells_V": {"mean": -0.442, "standard_error": 0.082, "cells": 124, "mean_from_the_stack_with_no_layer": -0.177}, "r2SCAN": {"vacuum_step_hafnia_less_silica_eV": -0.848, "slab_gap_eV": 4.283, "highest_filled_state_shares": {"Si": 0.01, "O": 0.88, "Hf": 0.02, "Ac": 0.08, "Ge": 0.0}, "lowest_empty_state_shares": {"Si": 0.03, "O": 0.56, "Hf": 0.26, "Ac": 0.03, "Ge": 0.12}, "threshold_shift_V": -0.985, "largest_force_left_eV_per_angstrom": 0.204, "dopants": {"Ac": {"effective_coordination_number": 5.06, "oxygen_bond_angstrom": 2.489, "share_of_its_oxygens_on_Si": 0.59, "share_of_its_oxygens_on_Hf": 0.24}, "Ge": {"effective_coordination_number": 3.92, "oxygen_bond_angstrom": 1.76, "share_of_its_oxygens_on_Si": 0.15, "share_of_its_oxygens_on_Hf": 0.46}}, "Si_O_Si_bridges": 43, "oxygens_on_one_Si": 10, "O_O_bonds": 0}, "structure_from_the_learned_potentials": {"cell_angstrom": [10.5, 10.5, 30.0], "elements": "Si O O O O Si O Si O O O O O O O O Si O O O O Si Si O Si Si Si Si O O O O O O O O O Si O O O Si Si O O O Si O Si Si Si Si O O Si O O O O O O O Si Si O O Si Si O Si O O Hf O O O Hf O O Hf O Hf Hf Hf O O O Hf Hf Hf O O O O O O O O O O O Hf O Hf Hf O O O Hf Hf O Hf O Hf O O O O O Hf Hf O O O O O Hf O O O O Hf Hf O Hf O O O O O O O Hf Hf O Ac Ac O Ge O Ge O O O O Ge Ge O Ac O O O Ac O O O", "tags": "1111100110011010000000000111011101111111110010011001101101101011000000012121111111212112121212121221222211211111112122222122211122122111222212221111111111111111111111", "positions_angstrom": [[2.591, 10.451, 11.512], [6.811, 4.168, 12.048], [2.033, 9.218, 12.422], [3.63, 7.049, 11.481], [4.018, 10.231, 10.706], [8.188, 0.898, 7.042], [1.486, 5.811, 5.393], [4.178, 1.166, 13.587], [10.442, 5.062, 13.214], [5.612, 6.841, 7.39], [10.018, 4.666, 8.652], [8.754, 3.541, 10.593], [10.258, 7.736, 13.449], [2.063, 1.444, 8.013], [8.524, 9.588, 10.73], [3.98, 1.221, 6.064], [5.26, 0.381, 6.635], [0.76, 6.857, 7.708], [5.217, 0.581, 8.236], [10.128, 4.132, 6.146], [8.543, 2.496, 7.369], [6.962, 6.324, 8.188], [1.515, 7.2, 6.302], [6.756, 0.891, 6.23], [4.861, 9.972, 9.344], [2.331, 6.15, 11.251], [9.954, 2.444, 10.83], [8.271, 0.258, 11.916], [9.312, 0.175, 6.068], [1.448, 3.126, 14.121], [8.693, 6.118, 11.624], [2.409, 4.916, 12.323], [3.102, 7.544, 6.516], [0.85, 6.869, 11.471], [5.176, 2.428, 13.237], [2.89, 1.182, 12.518], [6.21, 9.322, 9.988], [2.835, 8.081, 16.188], [1.544, 0.085, 10.309], [10.341, 1.739, 9.406], [6.945, 5.512, 9.691], [6.714, 2.698, 12.804], [1.259, 4.335, 6.106], [4.125, 8.691, 8.651], [1.978, 5.605, 9.758], [7.865, 5.227, 7.323], [2.407, 1.551, 6.383], [0.478, 9.901, 14.493], [10.127, 6.424, 12.415], [0.943, 5.465, 8.53], [9.067, 4.085, 7.401], [7.733, 9.19, 9.366], [7.92, 9.87, 13.198], [0.387, 9.993, 7.932], [1.155, 8.701, 13.698], [0.369, 6.208, 17.251], [1.448, 0.438, 5.687], [7.098, 1.431, 11.81], [4.413, 8.563, 15.922], [7.754, 7.709, 8.621], [0.7, 3.192, 11.501], [8.077, 10.421, 8.387], [7.824, 4.846, 10.945], [1.167, 4.001, 12.848], [0.643, 8.482, 5.75], [5.111, 9.277, 6.311], [0.287, 9.986, 6.309], [4.492, 8.036, 7.194], [2.027, 2.975, 5.649], [0.948, 0.635, 8.933], [1.867, 4.512, 7.61], [8.542, 5.875, 15.923], [8.343, 9.739, 23.068], [2.419, 2.819, 17.185], [4.462, 9.732, 24.555], [8.769, 4.706, 18.625], [10.011, 0.93, 20.372], [3.368, 2.776, 20.884], [9.746, 3.426, 16.269], [1.977, 6.037, 18.614], [5.382, 8.573, 18.752], [4.386, 7.972, 20.505], [0.508, 0.977, 24.165], [2.171, 9.857, 19.016], [7.228, 0.99, 22.785], [8.544, 6.101, 20.881], [5.885, 9.751, 20.8], [5.76, 0.985, 24.179], [7.278, 6.159, 19.171], [3.1, 6.223, 23.074], [3.296, 9.779, 20.901], [1.654, 9.725, 24.593], [3.393, 6.158, 20.982], [4.463, 6.226, 24.556], [6.162, 4.424, 18.879], [1.655, 6.222, 24.593], [0.608, 2.65, 20.725], [6.908, 6.238, 24.607], [1.658, 2.724, 24.592], [3.434, 4.526, 18.875], [4.513, 4.482, 22.591], [0.511, 7.975, 24.17], [4.509, 0.98, 22.593], [0.51, 4.475, 24.169], [2.111, 2.686, 19.185], [9.096, 0.919, 15.748], [4.466, 2.734, 24.548], [8.564, 0.945, 18.987], [7.25, 2.644, 19.156], [9.762, 7.928, 20.512], [3.427, 0.96, 18.962], [4.754, 0.979, 20.512], [5.824, 6.404, 20.453], [10.047, 4.435, 20.437], [9.756, 0.989, 22.582], [0.844, 4.268, 18.877], [9.76, 7.984, 22.586], [4.513, 7.974, 22.596], [9.713, 9.738, 24.54], [5.759, 4.485, 24.181], [8.346, 6.238, 23.074], [8.304, 7.966, 19.037], [7.231, 7.986, 22.788], [6.908, 2.736, 24.601], [6.905, 9.736, 24.598], [8.599, 9.755, 20.932], [4.702, 4.514, 20.47], [5.88, 2.737, 20.695], [1.982, 0.975, 22.777], [9.714, 6.233, 24.547], [8.594, 2.887, 20.746], [8.344, 2.739, 23.07], [3.099, 9.726, 23.076], [4.846, 10.214, 13.407], [7.214, 9.834, 19.281], [0.518, 6.406, 20.16], [9.757, 4.487, 22.585], [1.986, 7.974, 22.784], [7.23, 4.492, 22.79], [1.982, 4.474, 22.779], [0.875, 1.023, 18.759], [9.716, 2.735, 24.542], [5.761, 7.982, 24.183], [3.098, 2.726, 23.071], [7.053, 9.487, 17.028], [8.747, 9.106, 15.216], [1.185, 1.477, 15.702], [7.652, 2.762, 14.149], [9.655, 5.02, 17.031], [0.509, 9.498, 20.17], [8.293, 2.435, 15.763], [2.938, 6.649, 16.915], [9.589, 1.213, 11.852], [6.809, 7.487, 14.513], [6.371, 6.716, 17.188], [5.705, 8.391, 17.053], [6.835, 6.068, 15.523], [3.697, 1.48, 15.094], [5.387, 8.221, 12.556], [6.065, 1.014, 18.895], [2.752, 7.892, 19.236], [2.098, 9.293, 17.028], [4.589, 3.323, 16.468], [7.078, 2.741, 16.975], [5.698, 4.89, 15.124], [2.209, 7.931, 14.678]]}, "structure_after_r2SCAN": {"cell_angstrom": [10.5, 10.5, 30.0], "elements": "Si O O O O Si O Si O O O O O O O O Si O O O O Si Si O Si Si Si Si O O O O O O O O O Si O O O Si Si O O O Si O Si Si Si Si O O Si O O O O O O O Si Si O O Si Si O Si O O Hf O O O Hf O O Hf O Hf Hf Hf O O O Hf Hf Hf O O O O O O O O O O O Hf O Hf Hf O O O Hf Hf O Hf O Hf O O O O O Hf Hf O O O O O Hf O O O O Hf Hf O Hf O O O O O O O Hf Hf O Ac Ac O Ge O Ge O O O O Ge Ge O Ac O O O Ac O O O", "tags": "1111100110011010000000000111011101111111110010011001101101101011000000012121111111212112121212121221222211211111112122222122211122122111222212221111111111111111111111", "positions_angstrom": [[2.505, 10.318, 11.481], [6.588, 4.002, 11.805], [1.822, 9.124, 12.355], [3.455, 7.235, 11.32], [3.997, 10.206, 10.714], [8.188, 0.898, 7.042], [1.486, 5.811, 5.393], [3.914, 1.126, 13.543], [10.312, 5.111, 13.105], [5.612, 6.841, 7.39], [10.018, 4.666, 8.652], [8.746, 3.505, 10.591], [9.868, 7.75, 13.16], [2.063, 1.444, 8.013], [8.567, 9.56, 10.696], [3.98, 1.221, 6.064], [5.26, 0.381, 6.635], [0.76, 6.857, 7.708], [5.217, 0.581, 8.236], [10.128, 4.132, 6.146], [8.543, 2.496, 7.369], [6.962, 6.324, 8.188], [1.515, 7.2, 6.302], [6.756, 0.891, 6.23], [4.861, 9.972, 9.344], [2.21, 6.279, 11.16], [9.917, 2.406, 10.924], [8.148, 0.19, 11.874], [9.312, 0.175, 6.068], [1.612, 3.575, 14.228], [8.464, 6.028, 11.538], [2.334, 5.077, 12.246], [3.102, 7.544, 6.516], [0.633, 6.827, 11.279], [4.938, 2.27, 12.972], [2.622, 1.094, 12.461], [6.222, 9.33, 9.958], [2.19, 7.725, 15.992], [1.54, -0.063, 10.218], [10.38, 1.733, 9.501], [6.856, 5.445, 9.605], [6.472, 2.556, 12.594], [1.259, 4.335, 6.106], [4.125, 8.691, 8.651], [1.997, 5.599, 9.713], [7.865, 5.227, 7.323], [2.407, 1.551, 6.383], [0.136, 9.795, 14.306], [9.902, 6.401, 12.238], [0.943, 5.465, 8.53], [9.067, 4.085, 7.401], [7.749, 9.185, 9.357], [7.658, 9.767, 13.08], [0.387, 9.993, 7.932], [0.795, 8.599, 13.507], [-0.274, 6.206, 17.121], [1.448, 0.438, 5.687], [6.963, 1.314, 11.598], [3.743, 8.269, 15.754], [7.754, 7.709, 8.621], [0.643, 3.107, 11.7], [8.077, 10.421, 8.387], [7.683, 4.728, 10.856], [1.138, 4.182, 12.846], [0.643, 8.482, 5.75], [5.111, 9.277, 6.311], [0.287, 9.986, 6.309], [4.492, 8.036, 7.194], [2.027, 2.975, 5.649], [0.948, 0.635, 8.933], [1.867, 4.512, 7.61], [8.15, 5.784, 15.538], [7.422, 9.497, 22.696], [1.649, 2.582, 16.89], [3.542, 9.49, 24.183], [8.008, 4.696, 18.275], [9.165, 0.703, 20.009], [2.478, 2.51, 20.54], [9.227, 3.348, 16.038], [1.288, 5.823, 18.502], [4.954, 7.87, 18.444], [3.646, 7.735, 20.155], [-0.412, 0.736, 23.793], [1.331, 9.625, 18.678], [6.307, 0.748, 22.413], [7.667, 5.907, 20.553], [4.976, 9.442, 20.37], [4.839, 0.743, 23.807], [6.366, 6.024, 18.87], [2.18, 5.981, 22.702], [2.422, 9.531, 20.564], [0.733, 9.483, 24.221], [2.456, 5.898, 20.561], [3.542, 5.985, 24.184], [5.387, 4.233, 18.598], [0.734, 5.98, 24.221], [-0.291, 2.444, 20.356], [5.987, 5.997, 24.235], [0.737, 2.482, 24.22], [2.648, 4.264, 18.542], [3.592, 4.241, 22.219], [-0.41, 7.734, 23.798], [3.588, 0.738, 22.221], [-0.411, 4.233, 23.797], [1.26, 2.436, 18.817], [8.644, 0.791, 15.596], [3.545, 2.493, 24.176], [7.75, 0.698, 18.622], [6.381, 2.38, 18.758], [8.951, 7.677, 20.159], [2.583, 0.687, 18.615], [3.884, 0.727, 20.141], [4.963, 6.09, 20.296], [9.167, 4.233, 20.074], [8.835, 0.748, 22.21], [0.028, 4.088, 18.527], [8.839, 7.742, 22.214], [3.592, 7.733, 22.224], [8.792, 9.497, 24.168], [4.839, 4.243, 23.809], [7.425, 5.997, 22.702], [7.622, 7.734, 18.647], [6.31, 7.745, 22.416], [5.988, 2.494, 24.229], [5.985, 9.494, 24.226], [7.723, 9.511, 20.58], [3.894, 4.246, 20.131], [4.99, 2.471, 20.326], [1.061, 0.733, 22.405], [8.793, 5.991, 24.175], [7.697, 2.679, 20.348], [7.423, 2.498, 22.698], [2.178, 9.484, 22.704], [4.538, 10.154, 13.464], [6.428, 9.573, 18.919], [-0.285, 6.144, 19.959], [8.837, 4.245, 22.213], [1.066, 7.732, 22.412], [6.31, 4.25, 22.418], [1.062, 4.233, 22.407], [0.04, 0.776, 18.445], [8.795, 2.493, 24.17], [4.841, 7.74, 23.811], [2.178, 2.485, 22.699], [6.378, 9.254, 16.751], [8.416, 8.931, 15.197], [0.656, 1.515, 15.131], [7.448, 2.628, 13.892], [9.09, 4.937, 16.829], [-0.331, 9.252, 19.836], [7.802, 2.296, 15.592], [2.325, 6.248, 16.668], [9.464, 1.181, 11.927], [6.349, 7.473, 14.47], [5.77, 6.304, 16.756], [5.182, 8.007, 16.652], [6.453, 5.835, 15.123], [3.324, 1.565, 14.956], [5.304, 8.309, 12.422], [5.247, 0.722, 18.563], [2.093, 7.704, 18.868], [1.34, 8.906, 16.754], [3.51, 3.816, 15.937], [6.511, 2.623, 16.687], [5.365, 4.705, 14.531], [1.63, 7.586, 14.461]]}, "run_times": ["melt and quench of 2 cells with the learned potential PET-MAD, 64 runs (166 atoms): 2,563 to 6,130 s each on 4 vCPUs (AMD EPYC, Intel Xeon).", "r²SCAN relaxation, 128 runs (166 atoms): 280 to 3,673 s each on 16 vCPUs (AMD EPYC, Intel Xeon).", "HSE06 single point, 4 runs (166 atoms): 729 to 1,142 s each on 16 vCPUs (AMD EPYC)."]}